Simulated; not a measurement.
{"material": "amorphous SiO₂/largely crystalline HfO₂ with an oxide layer of 50% Dy and 50% Pr", "family": "dipole layers between amorphous silica and largely crystalline hafnia", "design": {"dopant": "Pr", "codopant": "Dy", "share": 50}, "added_cations_1e14_per_cm2": {"Dy": 3.63, "Pr": 3.63}, "method": "Learned potentials made this structure. NEP89 quenched the two films, and PET-MAD relaxed them, and then, with every mass set to 25 u, melted the middle of the stack at 5000 K, held it at 3200 K for 4.5 ps, cooled it to 1400 K in 9 ps and then to 100 K, and relaxed it. r²SCAN in our DFT code at 500 eV (PAW, Γ point, dipole correction) then relaxed it for up to 12 steps, towards 0.12 eV/Å. Atoms tagged 0 stayed where the potentials put them, and those tagged 2 moved as one body. The undoped stacks' and crystalline oxides' values were calculated beforehand in our DFT code, with the same PAW files. A threshold shift is the vacuum step of a blank, which is the same stack with a layer of HfO₂, less this stack's. The learned potential is poor for open 4f shells, so it melted Y in place of Dy, and only the DFT relaxation tells the two apart. There Dy is trivalent, with its 4f electrons held in the core, so their levels are left out of the gap. The learned potential is poor for open 4f shells, so it melted La in place of Pr, and only the DFT relaxation tells the two apart. There Pr is trivalent, with its 4f electrons held in the core, so their levels are left out of the gap.", "check_against_measurements": "This method missed its check: for six elements, differences between mean shifts were 0.32 V off, where 0.25 was allowed and predicting no change gives 0.44. That supports a large change's direction, and not its size. The other quantities are unchecked. Measured with Dy alone, in other stacks: about −0.25 V from a 1 nm cap, of which an unknown share reached the interface (Van Elshocht et al., Journal of Vacuum Science and Technology B 27, 209, 2009). No measured shift was compared for Pr.", "limits": "There is no silicon channel, gate metal or fixed charge, and the layer was put at the interface by hand. The potentials have no explicit long-range electrostatics. PET-MAD's energies favour large dipoles more than r²SCAN's do, so it probably exaggerates differences between layers. The slab's free faces can set its gap. The melt's height is fixed by an assumed volume for each oxide, which the added thickness mostly repeats.", "note": "This is one small glass. Its step scatters from glass to glass by 0.6 to 1.2 V, depending on the layer, so only the mean of many is a prediction. A state's shares are as our DFT code divides it among the atoms, and another division would give other shares.", "caution": "Some of these results are doubtful; see the notes after them.", "zero_of_the_shifts": "The blank only adds HfO₂ to HfO₂, which should shift nothing, yet its vacuum step lies 0.26 ± 0.05 V from that of the stack with no layer, for an unknown cause. So the zero of these shifts is unsure by about that much, and those from the blank were mostly more negative than the measured ones.", "threshold_shift_of_all_cells_V": {"mean": -0.549, "standard_error": 0.068, "cells": 128, "mean_from_the_stack_with_no_layer": -0.284}, "r2SCAN": {"vacuum_step_hafnia_less_silica_eV": -0.553, "slab_gap_eV": 4.124, "highest_filled_state_shares": {"O": 0.96, "Si": 0.0, "Hf": 0.04, "Dy": 0.0, "Pr": 0.0}, "lowest_empty_state_shares": {"O": 0.38, "Si": 0.0, "Hf": 0.6, "Dy": 0.01, "Pr": 0.0}, "threshold_shift_V": -0.737, "largest_force_left_eV_per_angstrom": 0.099, "dopants": {"Dy": {"effective_coordination_number": 5.52, "oxygen_bond_angstrom": 2.313, "share_of_its_oxygens_on_Si": 0.38, "share_of_its_oxygens_on_Hf": 0.81}, "Pr": {"effective_coordination_number": 5.06, "oxygen_bond_angstrom": 2.373, "share_of_its_oxygens_on_Si": 0.67, "share_of_its_oxygens_on_Hf": 0.47}}, "Si_O_Si_bridges": 40, "oxygens_on_one_Si": 16, "O_O_bonds": 0}, "structure_from_the_learned_potentials": {"cell_angstrom": [10.5, 10.5, 29.0], "elements": "O O O Si O Si Si Si Si O O O Si O O Si O O Si O Si O O Si O Si O Si O Si O O O O O Si O O Si O Si O O O O O O Si O O O O O O O Si O Si Si Si Si O Si O O O O O Si O O O O Hf O Hf Hf O O O O O O O O O Hf Hf O O O Hf O Hf O O O O Hf O Hf O O O Hf O Hf Hf O O O O Hf Hf Hf O Hf Hf O Hf O O O Hf Hf Hf O O O Hf O Hf O O O O O O O O Hf O O O Dy O O O O Pr O O O Dy Pr O Pr Dy Pr Dy O O O O", "tags": "10100111100101111100001100001000111111010101001000010001111010110101010022122122122221112121112222212211211121221221111211112212122111212111122211111111111111111111", "positions_angstrom": [[2.314, 4.928, 10.351], [8.64, 5.703, 7.373], [2.022, 9.707, 8.936], [5.654, 4.928, 6.563], [6.681, 10.021, 8.672], [6.079, 0.993, 8.947], [0.473, 6.878, 15.042], [2.881, 6.216, 11.204], [1.358, 4.658, 9.061], [6.353, 4.644, 8.009], [8.553, 8.902, 7.254], [3.118, 10.212, 11.547], [1.719, 0.686, 8.354], [9.237, 0.78, 16.268], [10.004, 5.065, 11.972], [5.698, 7.18, 16.856], [4.776, 0.764, 9.89], [5.604, 8.753, 16.36], [2.967, 1.622, 5.784], [2.766, 3.223, 5.474], [8.082, 9.222, 8.752], [2.188, 3.916, 7.842], [7.712, 7.844, 9.474], [1.893, 0.873, 11.266], [8.873, 7.211, 5.226], [7.969, 4.474, 8.219], [9.904, 9.843, 5.213], [2.728, 4.519, 6.427], [10.496, 5.392, 14.782], [0.227, 0.651, 5.754], [0.451, 7.987, 6.595], [4.494, 1.259, 5.291], [6.33, 1.852, 12.496], [9.274, 9.99, 9.581], [8.22, 4.775, 9.79], [2.844, 8.36, 9.174], [1.674, 1.492, 9.757], [4.356, 8.703, 9.676], [8.563, 2.838, 5.832], [5.763, 9.442, 11.75], [8.208, 5.837, 5.802], [7.094, 1.885, 9.86], [2.876, 1.287, 7.379], [8.506, 0.644, 11.794], [8.455, 3.114, 7.445], [5.592, 3.574, 5.697], [2.435, 6.205, 12.755], [9.53, 8.482, 6.041], [0.432, 0.506, 7.37], [6.58, 5.996, 5.755], [1.726, 0.815, 5.092], [5.438, 6.242, 15.569], [4.114, 5.325, 6.688], [0.811, 6.047, 8.381], [7.326, 1.817, 5.416], [9.531, 10.087, 11.177], [4.454, 7.99, 13.621], [4.576, 9.914, 10.779], [8.946, 8.137, 13.398], [1.43, 6.865, 7.129], [7.517, 1.862, 11.444], [1.761, 5.754, 5.978], [9.431, 4.222, 10.766], [0.079, 3.82, 9.659], [8.563, 4.352, 5.146], [9.06, 8.715, 11.886], [5.712, 1.647, 7.53], [2.251, 7.513, 10.425], [5.797, 2.002, 5.959], [0.569, 10.428, 11.588], [2.737, 7.598, 7.76], [9.898, 2.016, 5.45], [8.168, 3.096, 22.094], [9.642, 10.095, 23.479], [9.429, 5.351, 19.438], [9.644, 3.095, 23.479], [1.804, 8.345, 22.376], [7.33, 3.194, 15.413], [0.438, 4.843, 23.846], [2.918, 6.595, 22.091], [6.876, 4.848, 20.165], [5.638, 6.597, 21.897], [8.496, 1.346, 23.907], [3.245, 4.845, 23.905], [8.166, 6.598, 22.095], [3.548, 4.244, 14.297], [7.611, 1.746, 16.757], [0.751, 1.243, 16.229], [0.437, 8.346, 23.849], [7.018, 8.31, 20.256], [5.637, 10.095, 21.898], [4.463, 0.135, 16.767], [4.019, 10.454, 14.707], [0.443, 6.692, 19.763], [0.391, 3.094, 21.891], [5.686, 1.345, 23.854], [2.92, 3.095, 22.091], [8.497, 8.347, 23.908], [4.391, 3.094, 23.481], [1.998, 1.291, 20.105], [7.055, 1.346, 22.383], [3.244, 1.346, 23.904], [3.31, 9.347, 17.724], [6.152, 0.835, 15.705], [7.056, 4.846, 22.381], [7.942, 6.885, 13.205], [7.751, 6.605, 19.393], [0.761, 10.272, 19.772], [0.388, 10.094, 21.892], [4.914, 1.714, 18.209], [0.389, 6.596, 21.892], [8.498, 4.848, 23.906], [7.795, 10.14, 19.816], [7.053, 8.347, 22.384], [1.807, 4.844, 22.376], [0.514, 2.498, 14.84], [3.258, 5.503, 18.758], [1.718, 8.506, 16.993], [9.337, 8.003, 19.259], [4.388, 10.095, 23.482], [0.411, 9.808, 17.849], [6.055, 4.837, 13.251], [4.16, 3.808, 19.566], [4.479, 5.944, 13.793], [1.806, 1.346, 22.375], [9.642, 6.596, 23.479], [0.693, 2.35, 18.06], [5.686, 4.845, 23.851], [1.738, 6.815, 18.194], [4.389, 6.594, 23.481], [5.641, 3.094, 21.897], [6.014, 3.035, 19.677], [7.754, 2.871, 18.445], [1.721, 5.076, 20.171], [3.244, 8.345, 23.903], [7.43, 10.339, 17.936], [0.437, 1.346, 23.847], [9.506, 0.742, 19.873], [1.47, 8.441, 20.274], [6.823, 1.288, 20.334], [2.868, 2.465, 18.46], [2.916, 10.096, 22.092], [8.166, 10.096, 22.095], [5.685, 8.345, 23.856], [2.54, 9.06, 13.75], [8.558, 3.12, 11.65], [0.008, 7.847, 13.781], [2.168, 2.019, 12.298], [7.269, 7.062, 17.479], [5.209, 2.692, 14.268], [2.059, 7.309, 15.258], [8.22, 9.063, 14.528], [4.49, 6.156, 11.351], [5.936, 9.501, 14.127], [6.608, 7.058, 11.135], [4.773, 6.655, 18.094], [1.429, 3.95, 13.363], [8.806, 9.048, 16.754], [8.32, 4.648, 13.922], [9.805, 3.069, 19.586], [1.369, 9.911, 15.432], [10.297, 7.524, 16.373], [2.82, 1.403, 16.743], [2.748, 4.187, 17.483]]}, "structure_after_r2SCAN": {"cell_angstrom": [10.5, 10.5, 29.0], "elements": "O O O Si O Si Si Si Si O O O Si O O Si O O Si O Si O O Si O Si O Si O Si O O O O O Si O O Si O Si O O O O O O Si O O O O O O O Si O Si Si Si Si O Si O O O O O Si O O O O Hf O Hf Hf O O O O O O O O O Hf Hf O O O Hf O Hf O O O O Hf O Hf O O O Hf O Hf Hf O O O O Hf Hf Hf O Hf Hf O Hf O O O Hf Hf Hf O O O Hf O Hf O O O O O O O O Hf O O O Dy O O O O Pr O O O Dy Pr O Pr Dy Pr Dy O O O O", "tags": "10100111100101111100001100001000111111010101001000010001111010110101010022122122122221112121112222212211211121221221111211112212122111212111122211111111111111111111", "positions_angstrom": [[2.267, 4.934, 10.338], [8.64, 5.703, 7.373], [2.012, 9.715, 8.918], [5.654, 4.928, 6.563], [6.681, 10.021, 8.672], [6.104, 1.002, 8.938], [0.255, 7.008, 14.991], [2.782, 6.251, 11.169], [1.329, 4.645, 9.045], [6.353, 4.644, 8.009], [8.553, 8.902, 7.254], [3.116, 10.295, 11.509], [1.719, 0.686, 8.354], [8.833, 0.877, 16.109], [10.067, 5.053, 11.934], [5.343, 7.382, 16.712], [4.792, 0.8, 9.87], [5.21, 8.938, 16.209], [2.967, 1.622, 5.784], [2.766, 3.223, 5.474], [8.082, 9.222, 8.752], [2.188, 3.916, 7.842], [7.71, 7.838, 9.449], [1.85, 0.901, 11.266], [8.873, 7.211, 5.226], [7.969, 4.474, 8.219], [9.904, 9.843, 5.213], [2.728, 4.519, 6.427], [10.36, 5.498, 14.738], [0.227, 0.651, 5.754], [0.451, 7.987, 6.595], [4.494, 1.259, 5.291], [6.314, 1.75, 12.396], [9.28, 10.001, 9.561], [8.226, 4.829, 9.771], [2.824, 8.372, 9.162], [1.63, 1.496, 9.752], [4.33, 8.728, 9.658], [8.563, 2.838, 5.832], [5.734, 9.444, 11.704], [8.208, 5.837, 5.802], [7.141, 1.905, 9.811], [2.876, 1.287, 7.379], [8.705, 0.85, 11.73], [8.455, 3.114, 7.445], [5.592, 3.574, 5.697], [2.299, 6.248, 12.704], [9.53, 8.482, 6.041], [0.432, 0.506, 7.37], [6.58, 5.996, 5.755], [1.726, 0.815, 5.092], [5.247, 6.404, 15.439], [4.114, 5.325, 6.688], [0.811, 6.047, 8.381], [7.326, 1.817, 5.416], [9.534, 10.119, 11.153], [4.212, 8.094, 13.504], [4.554, 9.953, 10.744], [8.743, 8.201, 13.352], [1.43, 6.865, 7.129], [7.536, 1.902, 11.402], [1.761, 5.754, 5.978], [9.418, 4.254, 10.739], [0.039, 3.802, 9.618], [8.563, 4.352, 5.146], [8.853, 8.844, 11.866], [5.712, 1.647, 7.53], [2.175, 7.555, 10.396], [5.797, 2.002, 5.959], [0.608, 10.321, 11.582], [2.737, 7.598, 7.76], [9.898, 2.016, 5.45], [7.647, 3.392, 21.898], [9.12, 10.391, 23.282], [8.969, 5.633, 19.287], [9.122, 3.391, 23.282], [1.283, 8.641, 22.179], [7.098, 3.311, 15.261], [-0.084, 5.139, 23.65], [2.396, 6.891, 21.895], [6.385, 5.125, 19.968], [5.117, 6.893, 21.701], [7.975, 1.643, 23.711], [2.724, 5.141, 23.709], [7.645, 6.894, 21.899], [3.447, 4.339, 14.214], [7.25, 1.89, 16.64], [0.311, 1.415, 16.011], [-0.084, 8.642, 23.653], [6.558, 8.596, 20.079], [5.116, 10.392, 21.701], [4.066, 0.384, 16.57], [3.69, 10.576, 14.546], [-0.007, 6.977, 19.566], [-0.13, 3.391, 21.694], [5.164, 1.641, 23.658], [2.398, 3.392, 21.894], [7.976, 8.644, 23.711], [3.87, 3.39, 23.285], [1.501, 1.595, 19.899], [6.533, 1.643, 22.186], [2.723, 1.642, 23.708], [2.957, 9.627, 17.603], [5.797, 1.027, 15.537], [6.535, 5.142, 22.185], [7.871, 6.866, 13.08], [7.297, 6.866, 19.284], [0.284, 10.564, 19.584], [-0.133, 10.39, 21.696], [4.506, 2.012, 17.958], [-0.132, 6.892, 21.696], [7.976, 5.144, 23.71], [7.31, 10.425, 19.644], [6.531, 8.643, 22.188], [1.285, 5.14, 22.179], [-0.035, 2.685, 14.63], [2.807, 5.743, 18.568], [1.392, 8.785, 16.847], [8.879, 8.303, 19.036], [3.867, 10.391, 23.286], [0.027, 10.051, 17.661], [5.958, 4.924, 13.132], [3.678, 4.042, 19.351], [4.358, 6.031, 13.669], [1.284, 1.642, 22.178], [9.121, 6.892, 23.282], [0.237, 2.574, 17.807], [5.165, 5.141, 23.655], [1.354, 7.111, 18.069], [3.868, 6.89, 23.285], [5.119, 3.391, 21.7], [5.553, 3.303, 19.454], [7.35, 3.114, 18.279], [1.237, 5.345, 19.979], [2.723, 8.641, 23.707], [6.968, 10.541, 17.761], [-0.085, 1.642, 23.65], [9.024, 1.02, 19.65], [0.973, 8.736, 20.095], [6.316, 1.564, 20.136], [2.41, 2.716, 18.216], [2.395, 10.392, 21.895], [7.644, 10.392, 21.898], [5.163, 8.641, 23.66], [2.259, 9.137, 13.612], [8.422, 3.27, 11.653], [-0.18, 7.941, 13.691], [2.015, 2.061, 12.307], [6.888, 7.311, 17.369], [5.132, 2.812, 14.02], [1.818, 7.494, 15.212], [7.925, 9.06, 14.465], [4.387, 6.222, 11.31], [5.648, 9.623, 14.057], [6.516, 7.146, 11.13], [4.361, 6.844, 17.895], [1.329, 4.039, 13.368], [8.454, 9.159, 16.717], [8.298, 4.635, 13.821], [9.378, 3.353, 19.361], [1.036, 10.102, 15.244], [9.988, 7.685, 16.25], [2.388, 1.628, 16.522], [2.246, 4.455, 17.282]]}, "notes_on_the_results": {"known_limit": "Where our DFT code holds a lanthanide's 4f shell in the core, it uses pslibrary's PAW files with an added f projector. That projector was set by agreement with VASP, so a repeat in VASP isn't wholly independent. "}, "run_times": ["melt and quench of 2 cells with the learned potential PET-MAD, 64 runs (164 atoms): 3,172 to 6,674 s each on 4 vCPUs (AMD EPYC, Intel Xeon).", "r²SCAN relaxation in our DFT code, 128 runs (164 atoms): 151 to 1,107 s each on 16 vCPUs (AMD EPYC, Intel Xeon).", "HSE06 single point in our DFT code, 4 runs (164 atoms): 592 to 872 s each on 16 vCPUs (AMD EPYC, Intel Xeon)."]}